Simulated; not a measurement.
{"formula": "SrCu3Sn4O12", "space_group": "Im-3", "property": "dielectric response", "method": {"name": "r²SCAN finite displacements for the vibrations and the Born charges, by forces and Berry phases, and HSE06 perturbation theory for the electronic permittivity, at 0 K, in its magnetic order", "program": "dft", "known_error": "In our tests of this method on magnetic insulators in which HSE06 gave a value, most of them with a U, the electronic permittivity was typically 5% from the measured one (12 crystals, whose mean errors reached 10%), and the static one typically 7% (15, many measured at room temperature, whose mean errors reached 21%)."}, "notes": ["Perturbation theory here doesn't take r²SCAN with spin, so the electronic permittivity is HSE06's, on the same structure.", "The indices and the reflectance, at normal incidence, hold well below the gap and above the vibrations, and the polarisability is by Clausius and Mossotti's relation.", "Tensors have x along a and y in the plane of a and b, and a Born tensor is that of the atom at its site's listed position, with a row for each direction of the field.", "The listed frequencies are harmonic, at Γ and transverse, with each degenerate set given once. Stability away from Γ wasn't calculated.", "The values leave out spin–orbit coupling.", "The remaining notes are on the crystal's structure and ground state.", "r²SCAN can choose the wrong magnetic order, or give one to a crystal that really has none."], "caution": "The crystal's structure or ground state is in some doubt; see the notes after the results.", "values": {"static_permittivity": 12.1, "electronic_permittivity": 4.28, "ionic_permittivity": 7.79, "refractive_index": 2.07, "principal_refractive_indices": [2.069, 2.069, 2.069], "birefringence": 0.0, "reflectance_below_the_gap": 0.121, "electronic_polarisability_Å3_per_formula_unit": 28.4, "static_permittivity_tensor": [[12.1, 0, 0], [0, 12.1, 0], [0, 0, 12.1]], "electronic_permittivity_tensor": [[4.28, 0, 0], [0, 4.28, 0], [0, 0, 4.28]], "born_charges_e": [{"site": "Sr", "mean": 2.54}, {"site": "Cu", "mean": 1.96, "tensor": [[2.55, 0, 0], [0, 1.19, 0], [0, 0, 2.13]]}, {"site": "Sn", "mean": 4.36, "tensor": [[4.36, -0.1, 0.01], [0.01, 4.36, -0.1], [-0.1, 0.01, 4.36]]}, {"site": "O", "mean": -2.16, "tensor": [[-2.71, 0, 0], [0, -1.83, 0.3], [0, 0.33, -1.93]]}], "infrared_active_frequencies_cm-1": [119, 132, 167, 195, 254, 264, 311, 342, 487, 500, 636], "permittivity_that_each_adds": [0.1, 1.15, 0.03, 0.01, 2.47, 0.11, 0.19, 1.57, 1.48, 0.21, 0.47], "other_optical_frequencies_cm-1": [132, 153, 219, 296, 405, 410, 503, 504, 569, 586, 604, 677], "highest_polar_longitudinal_frequency_cm-1": 712}, "structure": {"cell": {"a": 7.695}, "sites": [["Sr", "2a", 0, 0, 0], ["Cu", "6b", 0, 0.5, 0.5], ["Sn", "8c", 0.25, 0.25, 0.25], ["O", "24g", 0, 0.1726, 0.3097]], "relaxed_in": "r²SCAN", "starting_structure": "a calculated one from the Materials Project"}, "ground_state": {"method": "r²SCAN", "program": "dft", "energy_above_hull_meV_per_atom": 23, "magnetic_order": "ferromagnetic"}, "notes_on_the_results": {"notes": ["Of the 7.79 that the ions add to the mean permittivity, 2.47 comes from the vibration at 254 cm⁻¹ (kinetic energy 57% O and 33% Sn), 1.57 from that at 342 cm⁻¹ (47% O, 28% Cu and 23% Sn) and 1.48 from that at 487 cm⁻¹ (87% O). The lowest vibration that adds 0.1 or more is at 119 cm⁻¹ (40% Sr, 31% Cu and 22% Sn), and adds 0.10. The polar vibrations' mean frequency, weighted by what each adds and taken over inverse squares, is 238 cm⁻¹.", "The lowest optical vibration's kinetic energy is 40% Sr, 31% Cu and 22% Sn, and the highest one's 100% O.", "The structure's symmetry forbids piezoelectricity.", "For comparison, the crystal was relaxed again and calculated wholly in PBEsol, with a U of 7 eV on Cu. Its volume there is 0.3% larger. That gives a mean electronic permittivity of 5.33 and a static one of 14.1, with the lowest vibration at 108 cm⁻¹. That relaxation, and any run in PBEsol with phonons or Berry phases, count in this record's times, but not in its values.", "The remaining notes are on the crystal's structure and ground state.", "Without a U, the gap in r²SCAN of a compound with moments on an open d shell can be several times too narrow."]}, "run_times": {"this_property": ["r²SCAN finite-difference Γ-point phonons with their ground state (20 atoms, 4×4×4 k-mesh, spin-polarised): 3.1 min on 16 vCPUs (AMD EPYC).", "r²SCAN single point with Berry-phase polarisation (20 atoms, 5×5×5 k-mesh, spin-polarised): 57 s on 4 vCPUs (AMD EPYC).", "r²SCAN single point with Berry-phase polarisation, 8 runs (20 atoms, 5×5×5 k-mesh, spin-polarised): 61 s to 1.9 min each on 16 vCPUs (AMD EPYC), summing to 11 min.", "HSE06 single point (20 atoms, 3×3×3 k-mesh, spin-polarised): 28 s on 16 vCPUs (AMD EPYC).", "HSE06 DFPT permittivity and Born charges with their ground state (20 atoms, 3×3×3 k-mesh, 6×6×6 k-mesh for the field's response in a reduced basis, 2×2×2 k-mesh for the exact exchange in that response, spin-polarised): 17 min on 32 vCPUs (AMD EPYC).", "PBEsol+U single point, 5 runs (20 atoms, spin-polarised): from 7 s (4×4×4 k-mesh) to 51 s (6×6×6 k-mesh) on 4 vCPUs, summing to 92 s.", "PBEsol+U search for the lowest filling of the orbitals, 2 runs (20 atoms, 3×3×3 k-mesh, spin-polarised, light settings): 7 to 11 s each on 4 vCPUs (AMD EPYC).", "PBEsol+U relaxation (20 atoms, 4×4×4 k-mesh, spin-polarised, 5 steps): 46 s on 4 vCPUs (Intel Xeon).", "PBEsol+U single point with band energies (20 atoms, 6×6×6 k-mesh, bands at 22 k-points, spin-polarised): 9 s on 16 vCPUs (AMD EPYC).", "PBEsol+U single point with band energies (20 atoms, 6×6×6 k-mesh, bands at 2 k-points, spin-polarised): 17 s on 4 vCPUs (AMD EPYC).", "PBEsol+U DFPT Γ-point phonons, permittivity and Born charges with their ground state (20 atoms, 4×4×4 k-mesh, 6×6×6 k-mesh for the field's response in a reduced basis, spin-polarised): 4.4 min on 16 vCPUs (AMD EPYC).", "Together these used 14 vCPU-hours."]}}